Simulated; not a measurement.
{"material": "amorphous B₀.₇Al₀.₃O₁.₅ on monolayer WS₂", "family": "amorphous insulators on monolayer channels", "design": {"channel": "WS2", "host": "B", "guest": "Al", "share": 0.3, "nitrogen": 0}, "what": "band alignment of amorphous B₀.₇Al₀.₃O₁.₅ and monolayer WS₂, as the mean of 16 stacks", "method": "A stack is periodic, with one perfect trigonal prismatic sheet of 12 formula units between the two faces of a film of the insulator. The film was melted and quenched alone by the learned potential PET-MAD, with every mass set to 25 u, and four hydrogens on each face, which extra anions balance (two H₂O in an oxide). Restraints kept it within 21 Å, the anions apart, and each hydrogen on an anion near its face. That potential, with D3's dispersion, laid the sheet on the film and set the stack's height. Then r²SCAN+rVV10 relaxed its atoms for up to about eight steps at Γ, and r²SCAN at one other k-point lined up the sheet and the film's middle by the potentials at their atoms. The insulator's edges are medians over 6 cells of the glass alone, which PET-MAD quenched and r²SCAN relaxed. They are from PBE0 with 1/ε∞ of exact exchange, in one snapshot of PET-MAD's zero-point and 300 K vibrations. The sheet is cut from the 2H crystal, as r²SCAN+rVV10 relaxes that. Its edges are the free sheet's in HSE06, each moved as spin–orbit coupling moves r²SCAN's. The code is our DFT code, but for the crystal, the spin–orbit shifts and the glass's ε∞, which are VASP's. The optical permittivity is from r²SCAN in VASP.", "check_against_measurements": {"summary": "This method failed its check, against 20 barriers for holes by photoemission on MoS₂ and WS₂ of one or more layers. A change of insulator was 1.31 eV off (root mean square), where 0.5 was allowed and predicting no change gives 1.28. The values were 1.0 eV off, and the worst, one each of TiO₂ and ZnO, 2.5 eV. Three changes of channel on silica were 0.95 eV off, against 0.57. Six conduction edges by internal photoemission were from 0.4 eV too low to 1.4 eV too high. These figures are from before hydrogen was tethered to the anions in the melt. The channel's gap, which the barrier for electrons subtracts, is unchecked, as are the density, the permittivity and the bonds.", "properties": {}}, "caveats": ["The barriers rest on the dipoles of the film's faces, which the potential and the assumed amount of hydrogen set, and the standard errors leave that out. The potential feels no long-range field, and nothing keeps a film unpolarised. So a stack's barriers are for the film's middle, between faces whose own can differ by 2 eV. An insulator that is grown on a sheet may meet it quite differently, and its screening of the sheet's gap isn't included.", "A stack has a gap if r²SCAN gives it over 0.3 eV at its one k-point. The others are averaged in, and the mean is unsound if they are the majority.", "By our own rule, a cell is partly crystallised if its cations' strongest Bragg peak is over half a perfect crystal's. Glassy ones have 0.15 to 0.4 of it, and some lie between.", "The hybrid's gaps of these glasses can miss those of real films by about 2 eV either way. Silica's is 9.9 eV against a measured 8.9 (Afanas'ev and Stesmans, 2000).", "The quick quench leaves defects in some films, such as molecules of water, or silicon with under four anions."], "percent_of_stacks_with_a_gap": 100.0, "channel_gap_ev": 2.09, "values": {"electron_barrier_ev": 2.328, "hole_barrier_ev": 4.826, "insulator_gap_ev": 9.244, "density_g_cm3": 1.957, "optical_permittivity": 2.138}, "standard_errors_of_sampling": {"electron_barrier_ev": 0.146, "hole_barrier_ev": 0.131, "insulator_gap_ev": 0.109, "density_g_cm3": 0.044, "optical_permittivity": 0.024}, "standard_deviation_between_stacks_ev": 0.492, "with_the_glass_edges_from": {"r2scan": {"electron_barrier_ev": 1.226, "hole_barrier_ev": 2.194}, "hse06": {"electron_barrier_ev": 1.474, "hole_barrier_ev": 3.073}, "dielectric_dependent_pbe0_at_rest": {"electron_barrier_ev": 2.494, "hole_barrier_ev": 5.02}}, "partly_crystallised_but_counted_with_the_rest": {"stacks": "0 of 16", "cells_of_the_glass": "0 of 6"}, "estimate_for_four_sheets": {"how": "No such stack was calculated. Four free sheets' edges are placed by the potentials at their outermost sheet's atoms, in the monolayer's line-up. They are from a 6×6 k-mesh, which can widen the gap by about 0.1 eV.", "electron_barrier_ev": 2.363, "hole_barrier_ev": 5.207, "channel_gap_ev": 1.674}, "definitions": "The barrier for holes is the channel's valence edge less the insulator's, and that for electrons is the insulator's conduction edge less the channel's. By our own rule, the glass's valence edge passes over one filled level for every 20 anions, which in oxides usually puts it 0.2 to 0.7 eV under the highest, and with nitrogen can put it further. Its conduction edge passes over up to as many empty levels that are spread over fewer than ten atoms.", "run_times": ["r²SCAN and HSE06 on the channel in our DFT code, 2 runs (3 to 12 atoms): 22 to 28 s each on 16 vCPUs (AMD EPYC, Intel Xeon).", "melt, quench and vibrations of the glass with PET-MAD, 6 runs (125 atoms): 2,327 to 3,425 s each on 4 vCPUs (AMD EPYC).", "r²SCAN relaxation of the glass in our DFT code, 6 runs (125 atoms): 206 to 721 s each on 16 vCPUs (AMD EPYC, Intel Xeon).", "levels of the glass in our DFT code, once with HSE06 and twice with dielectric-dependent PBE0, 6 runs (125 atoms): 221 to 334 s each on 16 vCPUs (AMD EPYC).", "melt and quench of the film with PET-MAD, 16 runs (152 atoms): 1,236 to 3,386 s each on 4 vCPUs (AMD EPYC, Intel Xeon).", "relaxation of the sheet on the film with PET-MAD and D3, 16 runs (188 atoms): 321 to 999 s each on 4 vCPUs (AMD EPYC, Intel Xeon).", "r²SCAN+rVV10 relaxation of the stack in our DFT code, 16 runs (188 atoms): 51 to 105 s each on 16 vCPUs (AMD EPYC)."]}